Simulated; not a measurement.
{"formula": "SeF", "space_group": "P1", "property": "relaxed structure and formation energy", "method": {"name": "r²SCAN+rVV10", "program": "dft", "known_error": "On crystals of molecules or chains in our tests, it missed measured formation enthalpies by 0.07 eV per atom and volumes by 3% on average; but in 131 F-rich crystals, r²SCAN+rVV10, mostly without a U, made every volume smaller than the measured one, by 6% on average. Its competing phases and elements may have used any of our builds. Put on one zero, their energies agreed within 0.13 meV per atom in nine of ten, but about one magnetic run in fifty ended in another state."}, "notes": ["The hull is built from a list of measured and predicted phases of these elements, in the same method. Most of those were relaxed by a learned potential and then loosely by DFT, which in a few left the potential's cell as it was.", "A label such as Se1 counts that element's sites, in the structure's order.", "The formation energy is relative to trigonal Se and F₂ molecules.", "The gap of a halide in r²SCAN+rVV10 is typically 25 to 35% too narrow, by our tests."], "caution": "Some of these results are doubtful; see the notes after them.", "structure": {"cell": {"a": 4.872, "b": 6.812, "c": 6.392, "alpha": 72.24, "beta": 69.68, "gamma": 62.63}, "sites": [["Se", "1a", 0, 0, 0], ["Se", "1a", -0.0669, 0.7393, 0.4885], ["Se", "1a", 0.1145, 0.1877, 0.1968], ["Se", "1a", 0.5137, 0.2812, 0.929], ["F", "1a", -0.136, 0.6499, 0.7812], ["F", "1a", 0.181, 0.4471, 0.464], ["F", "1a", 0.6361, 0.6831, 0.4633], ["F", "1a", 0.6238, 0.0069, 0.5486]], "relaxed_in": "r²SCAN+rVV10", "before_relaxation": {"source": "a calculated one from the Alexandria database", "space_group": "P1", "cell": {"a": 4.948, "b": 6.646, "c": 7.228, "alpha": 75.61, "beta": 83.29, "gamma": 70.49}, "sites": [["Se", "1a", 0, 0, 0], ["Se", "1a", 0.0107, 0.7925, 0.4193], ["Se", "1a", 0.2, 0.2309, 0.1107], ["Se", "1a", 0.5599, 0.2629, 0.8797], ["F", "1a", 0.0231, 0.6635, 0.668], ["F", "1a", 0.2134, 0.5221, 0.3663], ["F", "1a", 0.6983, 0.7321, 0.3939], ["F", "1a", 0.7716, 0.0474, 0.4816]]}}, "values": {"formation_energy_eV_per_atom": -1.086, "energy_above_hull_meV_per_atom": 60, "cohesive_energy_eV_per_atom": 2.88, "band_gap_eV": 2.1, "gap_is_direct": false, "least_direct_gap_eV": 2.12, "density_g_per_cm3": 3.74, "volume_Å3_per_atom": 21.74, "magnetic_order": "none", "dimensions_of_bonding": 1, "is_polar": true, "nearest_neighbours_Å": {"Se–F": 1.72, "Se–Se": 2.3}, "neighbours": {"Se1, Se3 and Se4": "2 Se at 2.30 to 2.38 Å (99 to 107° apart)", "Se2": "4 F at 1.72 to 1.81 Å", "F1, F2, F3 and F4": "1 Se at 1.72 to 1.81 Å"}, "lowest_mixture_of_other_formulas": [{"formula": "SeF4", "space_group": "P2_12_12_1", "share_of_atoms": 0.625, "formation_energy_eV_per_atom": -1.834, "structure_is_from": "the Materials Project"}, {"formula": "Se", "share_of_atoms": 0.375}], "energy_above_that_mixture_meV_per_atom": 60}, "notes_on_the_results": {"notes": ["DFT reaches this structure both by itself and after a learned potential has taken the relaxation's first steps. No distortion of lower symmetry was looked for, except any that an order of spins or orbitals brings, so the crystal may be unstable against one.", "The crystal's relaxation moved far from the starting structure.", "The strongest bonds, judged by their lengths, form chains and separate SeF₄ groups, and the shortest contact between those is F–F at 2.79 Å. That joins two of one kind of part, and not parts of different kinds.", "Another structure of this formula, one from Alexandria in space group P1 too but with its atoms arranged differently, lies 28 meV per atom below the crystal. That structure has a formation energy of −1.113 eV per atom and 20.4 Å³ per atom, and is listed with 8 atoms in its primitive cell. On its own mesh of k-points, that structure's gap is 2.0 eV in r²SCAN+rVV10.", "No moments survive from a start with parallel spins.", "The band gap is indirect, from the zone-boundary point k = (0.5, 0, 0) to the zone-boundary point k = (0.5, 0, 0.5). The least direct gap lies at the zone-boundary point k = (0.5, 0, 0). Here k is in the reciprocal axes of the conventional cell."]}, "run_times": {"relaxation_and_ground_state": ["The learned potential PET-MAD, first guess at the structure, which DFT may not use (8 atoms): 15 s on 4 vCPUs (AMD EPYC).", "r²SCAN+rVV10 single point, 2 runs (8 atoms, spin-polarised): 20 s (48 k-points) and 25 s (60 k-points) on 4 vCPUs (AMD EPYC).", "r²SCAN+rVV10 relaxation, 5 runs (8 atoms): from 3 s (36 k-points, 2 steps) to 22 s (240 k-points, 5 steps) on 16 vCPUs (AMD EPYC), summing to 64 s.", "r²SCAN+rVV10 single point with band energies (8 atoms, 60 k-points, bands at 212 k-points): 13 s on 16 vCPUs (AMD EPYC).", "r²SCAN+rVV10 single point with band energies, 3 runs (8 atoms, 60 k-points): from 11 s (bands at 15 k-points) to 15 s (bands at 47 k-points) on 4 vCPUs (AMD EPYC), summing to 37 s.", "Together these used 27 vCPU-minutes."]}}